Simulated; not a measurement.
{"formula": "LiSr3MoO6", "space_group": "C2/c", "property": "band gap", "method": {"name": "HSE06, without phonons or spin–orbit coupling", "program": "dft", "known_error": "In our one test on a magnet of a 4d or 5d metal HSE06's gap was about 2 eV wider than the measured one, and in 44 magnetic insulators of 3d metals it missed by 0.7 eV on average."}, "notes": ["The least direct gap is taken within one spin.", "HSE06's band edges were sought on its k-mesh, at points where the ground state's bands lie at or near their edges, and where its own levels pointed to a narrower gap. So a place that symmetry doesn't fix is usually taken from those bands, and is only rough.", "An atomic sphere holds only a third to three quarters of a 4d or 5d ion's spin.", "Coordinates of k are in the reciprocal axes of the conventional cell.", "The remaining notes are on the crystal's structure and ground state.", "The gap in r²SCAN+U may be too narrow, but a U on Mo or W can also open a gap in a crystal that is really a metal.", "r²SCAN+U can choose the wrong magnetic order, or give one to a crystal that really has none.", "A U can give moments to a compound with one d electron that really has none, as it does the metal SrVO₃, and VO₂, whose ions really pair.", "With a U, an order of the d orbitals can distort a crystal far more than it really does."], "caution": "Some of these results are doubtful; see the notes after them.", "values": {"band_gap_eV": 1.51, "gap_type": "indirect, but nearly direct", "valence_top_at": "near k = (1, 0, −0.4)", "conduction_bottom_at": "zone-boundary point k = (0, 1, 0)", "least_direct_gap_eV": 1.54, "least_direct_gap_at": "zone-boundary point k = (0, 1, 0)", "sizes_of_the_largest_moments_within_atomic_spheres_μB": {"Mo": 0.5}}, "structure": {"cell": {"a": 9.443, "b": 9.795, "c": 6.598, "beta": 93.95}, "sites": [["Li", "4e", 0, 0.7389, 0.25], ["Sr", "4e", 0, 0.3945, 0.25], ["Sr", "8f", 0.1748, 0.0699, 0.3941], ["Mo", "4c", 0.25, 0.25, 0], ["O", "8f", 0.0654, 0.1526, 0.0398], ["O", "8f", 0.1363, 0.4164, 0.9124], ["O", "8f", 0.2388, 0.1889, 0.7237]], "relaxed_in": "r²SCAN+U (U = 2.7 eV on Mo)", "starting_structure": "a guess, made by putting other elements into another crystal's structure, and relaxing or resizing it with learned potentials"}, "ground_state": {"method": "r²SCAN+U", "program": "dft", "energy_above_hull_meV_per_atom": 0, "band_gap_eV": 1.1, "magnetic_order": "ferromagnetic"}, "notes_on_the_results": {"notes": ["Both edges belong to the majority spin.", "HSE06 can hold up moments and open a false gap in a compound of a 4d or 5d metal that is really a metal, as many ruthenates and molybdates are.", "The remaining notes are on the crystal's structure and ground state.", "The crystal's relaxation began in space group R-3c with 22 atoms in the primitive cell, and didn't keep that symmetry."]}, "run_times": {"this_property": ["HSE06 single point with band energies, 2 runs (22 atoms, 30 k-points, bands at 5 k-points, spin-polarised): 40 to 84 s each on 16 vCPUs.", "PBEsol+U single point, 2 runs (22 atoms, 12 k-points, spin-polarised): 13 to 14 s each on 4 vCPUs (Intel Xeon).", "PBEsol+U search for the lowest filling of the orbitals (22 atoms, 12 k-points, spin-polarised, light settings): 3.8 min on 4 vCPUs (Intel Xeon).", "Together these used 50 vCPU-minutes."]}}